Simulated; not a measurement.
{"formula": "Cs3Cd2F7", "space_group": "I4/mmm", "property": "elastic stiffness", "method": {"name": "r²SCAN, from the stresses under strains of about 1% with the atoms relaxed, at 0 K", "program": "dft", "known_error": "In our tests of r²SCAN on semiconductors and insulators without moments, the bulk modulus was typically 6% from the measured one (167 crystals), and the shear modulus 4%, mostly too high (57)."}, "notes": ["The constants are the independent ones, in Voigt's notation, with x along a and y in the plane of a and b.", "The first three moduli are a polycrystal's, as Hill's means of Reuss's and Voigt's bounds, and they give the sound speeds and the Debye temperature. The hydrostatic bulk modulus is a single crystal's, in the limit of zero pressure. The minimum conductivity is Cahill's estimate of what vibrations alone would carry in the same solid fully disordered, at high temperature, and isn't the crystal's.", "An elastically stable crystal can still have unstable vibrations.", "The remaining notes are on the crystal's structure and ground state.", "The gap of a halide in r²SCAN is typically 25 to 35% too narrow, by our tests."], "structure": {"cell": {"a": 4.482, "c": 23.646}, "sites": [["Cs", "2a", 0, 0, 0], ["Cs", "4e", 0, 0, 0.1857], ["Cd", "4e", 0, 0, 0.4052], ["F", "2b", 0, 0, 0.5], ["F", "4e", 0, 0, 0.3118], ["F", "8g", 0, 0.5, 0.0943]], "relaxed_in": "r²SCAN", "starting_structure": "a calculated one from the Open Quantum Materials Database"}, "values": {"bulk_modulus_GPa": 46.5, "shear_modulus_GPa": 18.2, "young_modulus_GPa": 48.4, "poisson_ratio": 0.33, "elastically_stable": true, "elastic_constants_GPa": {"C11": 88.5, "C12": 28.1, "C13": 27.8, "C33": 75.6, "C44": 11.5, "C66": 19.2}, "density_g_per_cm3": 5.29, "hydrostatic_bulk_modulus_GPa": 46.4, "bulk_modulus_bounds_GPa": [46.4, 46.7], "shear_modulus_bounds_GPa": [16.8, 19.7], "universal_anisotropy_index": 0.88, "bulk_over_shear_modulus": 2.55, "young_moduli_along_x_y_z_GPa": [74.2, 74.2, 62.3], "linear_compressibilities_along_x_y_z_per_TPa": [6.58, 6.58, 8.39], "longitudinal_sound_speed_km_per_s": 3.66, "transverse_sound_speed_km_per_s": 1.86, "mean_sound_speed_km_per_s": 2.08, "debye_temperature_K": 229, "minimum_lattice_thermal_conductivity_W_per_m_K": 0.56}, "ground_state": {"method": "r²SCAN", "program": "dft", "energy_above_hull_meV_per_atom": 0, "magnetic_order": "none"}, "run_times": {"this_property": ["r²SCAN relaxation in a fixed cell for the elastic constants, 4 runs (12 atoms, 100 k-points): from 11 s to 22 s (both of those: 4 steps) on 16 vCPUs (Intel Xeon), summing to 67 s.", "r²SCAN relaxation in a fixed cell for the elastic constants (12 atoms, 100 k-points, 3 steps): 22 s on 4 vCPUs (Intel Xeon).", "Together these used 19 vCPU-minutes."]}}